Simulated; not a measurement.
{"formula": "Na2UTe3", "space_group": "C2/m", "property": "relaxed structure and formation energy", "method": {"name": "r²SCAN+rVV10", "program": "dft", "known_error": "On compounds of Pa to Cm in our tests, with or without rVV10, it missed over 50 measured formation enthalpies by 0.07 to 0.08 eV per atom and 147 volumes by 2.2% on average. Its competing phases and elements may have used any of our builds. Put on one zero, their energies agreed within 0.13 meV per atom in nine of ten, but about one magnetic run in fifty ended in another state."}, "notes": ["A learned potential took the relaxation's first steps, and DFT finished it. No distortion of lower symmetry was looked for, except any that an order of spins or orbitals brings, so the crystal may be unstable against one.", "The values with spin–orbit coupling rest on a further run, with no atom moved and the spins started along c. All the others leave it out. With Pa to Cm we haven't tested the coupling's effect on the formation energy against measurement, and it can differ much between functionals and between programs.", "The hull is built from a list of measured and predicted phases of these elements, in the same method. Most of those were relaxed by a learned potential and then loosely by DFT, which in a few left the potential's cell as it was.", "In our tests the cohesive energies of Th to Cm missed by up to 1 eV per atom.", "A label such as Na1 counts that element's sites, in the structure's order.", "The formation energy is relative to bcc Na, α-U and trigonal Te.", "Our list of phases has no other structure of this formula, so none was compared.", "A partly filled 5f shell has several states in r²SCAN, and a calculation can end in one that is up to 0.1 eV per atom above the lowest, with another gap and another ranking of the magnetic orders. In our tests, r²SCAN's volumes for metals with moments on uranium ran from 4% too small to 7% too large.", "The moments on uranium are the spins alone, without the orbital moment, which opposes the spin and is usually as large or larger. The real moments on uranium, and their order, may be quite different, and in many such metals they vanish.", "Uranium has no stable isotope, so this crystal is radioactive.", "Its two gaps alone don't show whether spin–orbit coupling has inverted the bands.", "r²SCAN+rVV10 can give a metal moments that are too large, or that the real one lacks, and can choose the wrong order."], "caution": "Some of these results are doubtful; see the notes after them.", "structure": {"cell": {"a": 7.732, "b": 13.392, "c": 7.815, "beta": 109.29}, "sites": [["Na", "2a", 0, 0, 0], ["Na", "2d", 0, 0.5, 0.5], ["Na", "4g", 0, 0.3395, 0], ["U", "4h", 0, 0.1674, 0.5], ["Te", "4i", 0.2296, 0, 0.737], ["Te", "8j", 0.2455, 0.175, 0.2626]], "relaxed_in": "r²SCAN+rVV10", "before_relaxation": {"source": "a calculated one, made by putting other elements into a structure from the Materials Project or the Crystallography Open Database and relaxing it with the learned potential PET-OMat", "space_group": "C2/m", "cell": {"a": 7.781, "b": 13.492, "c": 7.897, "beta": 109.31}, "sites": [["Na", "2a", 0, 0, 0], ["Na", "2d", 0, 0.5, 0.5], ["Na", "4g", 0, 0.3399, 0], ["U", "4h", 0, 0.1674, 0.5], ["Te", "4i", 0.2263, 0, 0.733], ["Te", "8j", 0.2455, 0.1761, 0.2665]]}}, "values": {"formation_energy_eV_per_atom": -1.126, "energy_above_hull_meV_per_atom": 0, "cohesive_energy_eV_per_atom": 3.76, "band_gap_eV": 0.0, "states_at_fermi_level_per_eV_per_atom": 0.19, "unenhanced_sommerfeld_coefficient_mJ_per_K2_per_mol_of_atoms": 0.45, "density_g_per_cm3": 5.8, "volume_Å3_per_atom": 31.82, "magnetic_order": "ferromagnetic", "kind_of_order_is_decided_in_this_method": false, "net_moment_μB_per_formula_unit": 2.0, "formation_energy_with_spin_orbit_eV_per_atom": -1.127, "band_gap_with_spin_orbit_eV": 0.05, "dimensions_of_bonding": 3, "is_polar": false, "nearest_neighbours_Å": {"U–Te": 3.06, "Na–Te": 3.13}, "neighbours": {"Na1": "6 Te (2 at 3.13 and 4 at 3.28 Å) [NaTe₆ octahedron, angles 86 to 94°]", "Na2": "6 Te at 3.22 Å [NaTe₆ octahedron, angles 87 to 93°]", "Na3": "6 Te (2 at 3.18, 2 at 3.22 and 2 at 3.28 Å) [NaTe₆ octahedron, angles 85 to 96°]", "U": "6 Te (4 at 3.06 and 2 at 3.07 Å) [UTe₆ octahedron, angles 86 to 93°]", "Te1": "2 U at 3.07 Å and 4 Na (1 at 3.13 and 3 at 3.22 Å)", "Te2": "2 U at 3.06 Å and 4 Na (1 at 3.18, 1 at 3.22 and 2 at 3.28 Å)"}, "lowest_mixture_of_other_formulas": [{"formula": "Na5U3Te8", "space_group": "R-3m", "share_of_atoms": 0.889, "formation_energy_eV_per_atom": -1.133, "structure_is_from": "Alexandria"}, {"formula": "Na2Te", "space_group": "Fm-3m", "share_of_atoms": 0.067, "formation_energy_eV_per_atom": -1.104, "structure_is_from": "the Materials Project"}, {"formula": "NaTe3", "space_group": "P-3c1", "share_of_atoms": 0.044, "formation_energy_eV_per_atom": -0.471, "structure_is_from": "the Materials Project"}], "energy_above_that_mixture_meV_per_atom": -24}, "notes_on_the_results": {"notes": ["The states at the Fermi level are averaged over about 0.1 eV. Its bands overlap so little that this average may be what gives it most of them, so they and the Sommerfeld coefficient are only rough.", "Through their 6 Te, Na1 and Na3 each share edges with 8 Na and 4 U, and corners with 2 Na (Na–Te–Na 175°) and 4 U. Through its 6 Te, Na2 shares edges with 6 Na and 6 U, and corners with 6 Na (Na–Te–Na 175°). Through its 6 Te, U shares edges with 9 Na and 3 U, and corners with 6 Na.", "The relaxed crystal is itself among the listed phases, one built by analogy with a form of K₂UTe₃.", "The magnetic order is undecided, since an order that lay near or below parallel spins in rougher runs has no final run on this structure.", "The gap depends on the magnetic order: on the k-points of the final runs in r²SCAN+rVV10, an order with opposed spins at +11.9 meV per U has a gap of about 0.4 eV, where the given order has none.", "It has no gap, as the valence and conduction bands overlap, by at least 0.04 eV. DFT can miss strong correlation in the 5f bands of uranium, so the real states at the Fermi level may be quite different.", "Spin–orbit coupling's changes are from two runs, with it and without it. The run without it is a repeat from larger moments, since a first one ended in another state. The run without it has the ground state's energy to within 3 meV per atom, and no repeat with it ended clearly lower, though a few starts can't rule out a lower state. The first runs, with the coupling and without it, were on the DFT code, and the repeats on 0.2.0.", "Its bands, in r²SCAN+rVV10, touch or overlap only slightly, and that functional can close a real gap."]}, "run_times": {"relaxation_and_ground_state": ["The learned potential PET-OMat, first guess at the structure, which DFT may not use (12 atoms): 8 s on 4 vCPUs (AMD EPYC).", "r²SCAN+rVV10 single point (12 atoms, 3×3×3 k-mesh, spin-polarised): 8.7 min on 4 vCPUs (Intel Xeon).", "r²SCAN+rVV10 single point, 7 runs (spin-polarised): from 32 s (12 atoms, 120 k-points, light settings) to 2.3 min (12 atoms, 294 k-points) on 16 vCPUs, summing to 6.5 min.", "r²SCAN+rVV10 relaxation, 4 runs (spin-polarised): from 4.0 min (24 atoms, 30 k-points, 5 steps) to 16 min (24 atoms, 60 k-points, 5 steps) on 16 vCPUs, summing to 36 min.", "r²SCAN+rVV10 single point, 16 runs: from 10 s (12 atoms, 5×5×5 k-mesh, light settings) to 7.1 min (24 atoms, 140 k-points, spin-polarised) on 16 vCPUs, summing to 18 min.", "r²SCAN+rVV10 single point with band energies, 3 runs (12 atoms, 294 k-points, spin-polarised): from 69 s (bands at 8 k-points) to 1.8 min (bands at 381 k-points) on 16 vCPUs (AMD EPYC), summing to 4.5 min.", "r²SCAN+rVV10 single point with density of states, 2 runs (12 atoms, 4×4×4 k-mesh, 8×8×8 k-mesh for the density of states, spin-polarised): 90 s to 7.8 min each on 16 vCPUs.", "r²SCAN+rVV10+SOC single point with density of states, 3 runs (12 atoms, 4×4×4 k-mesh, 8×8×8 k-mesh for the density of states): 12 to 27 min each on 16 vCPUs, summing to 53 min.", "r²SCAN+rVV10+SOC single point with band energies, 2 runs (12 atoms, 4×4×4 k-mesh): 52 s (with a search for the band edges over many further k-points) and 60 s (bands at 17 k-points) on 16 vCPUs (AMD EPYC).", "Together these used 35 vCPU-hours."]}}